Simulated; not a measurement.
{"formula": "AgCuHgGeS4", "space_group": "I-4", "property": "point defect", "of": {"defect": "Mg on Cu's site"}, "method": {"name": "HSE06 supercell at one k-point, with the atoms held where r²SCAN left them after a search in PBEsol, and corrected for its size", "program": "VASP 6.6.1, with our DFT code for the band gap and the permittivities, and pydefect 0.10.1 for the correction", "known_error": "Twenty donors' levels were 0.13 eV from measured ones on average, but the eight deeper than 0.1 eV were 0.3 off and the worst 1.2."}, "notes": ["Charges from +1 to −1 were calculated, in a supercell of 48 atoms whose images lie 10.4 Å apart. There, at one mean-value k-point, away from Γ, VASP relaxed eight defect structures with PBEsol, and then, with r²SCAN, the best at each charge that the defect held. A relaxation stops, often at its first step in the second functional, once it is predicted to gain under 4 meV more in the first or 8 meV in the second, and that gain is counted. One that runs out of steps may have up to 50 meV left. The size correction (after Kumagai and Oba) uses a static permittivity of 11.8 to 16.1 by axis, from our DFT code's perturbation theory with r²SCAN. That functional gives this crystal a direct gap of only 0.28 eV, so the permittivity is a rough one, from a coarse k-mesh that avoids the points of high symmetry.", "Only the nearest neighbours are listed, so longer bonds may be left out.", "A shallow level's depth isn't the hybrid's own, since the model takes its mass and permittivity from the study in r²SCAN.", "The remaining notes are on the crystal's structure and ground state.", "r²SCAN puts Cu's and Ag's filled d levels too high, so such a compound's gap is typically 0.6 to 1.1 eV too narrow, and can close."], "caution": "Some of these results are doubtful; see the notes after them.", "values": {"host_band_gap_eV": 1.04, "stable_charges": [1, 0], "transition_levels": [{"charges": "+1/0", "above_valence_band_eV": 1.04, "below_conduction_band_eV": 0.0, "kind": "shallow donor"}]}, "structure": {"cell": {"a": 5.632, "c": 10.804}, "sites": [["Ag", "2a", 0, 0, 0], ["Cu", "2b", 0, 0, 0.5], ["Hg", "2c", 0, 0.5, 0.25], ["Ge", "2d", 0, 0.5, 0.75], ["S", "8g", 0.2051, 0.2579, 0.6237]], "relaxed_in": "r²SCAN", "starting_structure": "a calculated one from the Open Quantum Materials Database"}, "ground_state": {"method": "r²SCAN", "program": "our DFT code", "energy_above_hull_meV_per_atom": 6, "magnetic_order": "none"}, "notes_on_the_results": {"notes": ["VASP then ran HSE06 on two of the defect's structures and on the perfect cell, with the atoms held. Those are the states that were stable in r²SCAN or might become so, and the hybrid hasn't tested any other charge. The valence-band top is the perfect cell's highest level, moved by r²SCAN's step from its k-point to the true top, and the gap of 1.0 eV is HSE06's by our DFT code. These values leave out spin–orbit coupling, which narrows the ground state's gap by 0.03 eV.", "As the Fermi level rises through the gap, the defect's charge goes from +1 to 0. (+1/0) is shallow: no deeper state of its electron was found, and a hydrogen-like model with a calculated band mass of 0.12 free-electron masses binds it by under 0.01 eV. No negative state was found to be stable in the gap.", "Counting from the valence-band top, the study from r²SCAN's energies, in the same gap, has (+1/0) shallow, under 0.01 eV from the conduction-band bottom by a hydrogen-like model.", "At a charge of +1, it has 4 S at 2.42 Å, where Cu had 4 S at 2.29 Å.", "In HSE06 some of the charge is in a band at a charge of 0, so that state is left out.", "At a charge of −1 the extra electrons spread widely from each of the search's usual starting structures that settled in PBEsol, whose conduction band lies too low. So four distorted starting structures were relaxed again at a k-point where that band lies 0.40 eV higher. The lowest structure that kept those electrons localised gave no such state back at the usual k-point, with its atoms held. A DX centre isn't ruled out.", "These further numbers aren't settled. A state at a charge of 0 isn't counted, since some of the charge is in a band. If it is counted, then by HSE06's own states, at +1 and 0, (+1/0) lies 0.75 eV inside the conduction band. The energy of so spread an electron depends on the cell. At its one k-point, the perfect crystal's lowest empty level lies 1.00 eV above the conduction-band bottom, and the electron gains up to 0.13 eV by exchange with itself."]}, "run_times": {"this_property": ["Our DFT code, r²SCAN single point (8 atoms, 4×4×4 k-mesh): 8 s on 4 vCPUs (Intel Xeon Platinum 8488C).", "Our DFT code, HSE06 single point with band energies (8 atoms, 5×5×5 k-mesh, bands at 1 k-point): 70 s on 16 vCPUs (AMD EPYC).", "Our DFT code, r²SCAN single point with band energies (8 atoms, 5×5×5 k-mesh, bands at 4 k-points): 10 s on 4 vCPUs (AMD EPYC).", "Our DFT code, r²SCAN DFPT permittivity and Born charges with their ground state (8 atoms, 4×4×4 k-mesh): 6.6 min on 4 vCPUs (AMD EPYC).", "Our DFT code, r²SCAN DFPT Γ-point phonons with their ground state (8 atoms, 4×4×4 k-mesh): 6.0 min on 16 vCPUs (AMD EPYC).", "pydefect, finite-size charge corrections, 10 runs: 1 to 3 s each on 4 vCPUs (AMD EPYC), summing to 18 s.", "Its runs, timed or not, include those on the perfect crystal, and the semilocal search for the defect's structures."]}}